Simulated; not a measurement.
{"formula": "Tl2SrUF8", "space_group": "Pmmm", "property": "electric field gradients and quadrupole couplings", "method": {"name": "r²SCAN+U (U = 1 eV on uranium)", "program": "dft", "known_error": "In our tests on 74 crystals, none a known magnet or with a U, 83 quadrupole couplings lay typically 10% from the measured ones, but small ones can be far off, and in four salts with nearly degenerate d orbitals Fe's Mössbauer splittings were mostly 1.6 to 3 times too large."}, "notes": ["The gradients are for atoms at rest. Vzz is the tensor's principal value of largest size. A coupling is the size of eQVzz/h, for the isotope's tabulated quadrupole moment Q (Stone, IAEA, INDC(NDS)-0833, 2021). A site's number counts its element's sites in the structure's order.", "Spin–orbit coupling is left out, which can move the gradients at and beside Tl and U. In our tests it moved some heavy elements' by next to nothing, and Bi's in Bi₂Se₃ by over half.", "We haven't compared a gradient at Tl with measurement, so the known error doesn't cover it.", "The gradients are those of the magnetic state, whose order, uneven filling of the orbitals or slight distortion can give a site a gradient or an asymmetry that the structure's symmetry forbids. Where it makes a site's atoms differ, the largest is given. An NQR line leaves out the hyperfine field of that order, which would split it.", "The remaining notes are on the crystal's structure and ground state.", "The ground state's moments on uranium are the spins alone, without the orbital moments that spin–orbit coupling brings. The real moments on uranium, and their order, may be quite different, or they may vanish.", "In our tests on UO₂, CeO₂ and CeF₃, the gap in r²SCAN+U was about 1 to 3 eV too narrow (against the measured gaps in Chen and Kaltsoyannis, J. Phys. Chem. C 126, 11426, 2022; Lukens et al., Chemical Science, 2023; and Itoh et al., Journal of Luminescence, 2009).", "With spin–orbit coupling a gap in r²SCAN+U is usually too narrow, so it needn't be nearer the real one than the gap without.", "r²SCAN+U can choose the wrong magnetic order, or give one to a crystal that really has none."], "caution": "Some of these results are doubtful; see the notes after them.", "values": {"sites": {"Tl": {"Vzz_1e21_V_per_m2": 9.23, "asymmetry": 0.97}, "Sr": {"Vzz_1e21_V_per_m2": -5.46, "asymmetry": 0.57, "Vzz_axis": "along a", "isotope": "87Sr", "quadrupole_coupling_size_MHz": 40.3, "highest_NQR_line_MHz": 6.53}, "U": {"Vzz_1e21_V_per_m2": null}, "F1": {"Vzz_1e21_V_per_m2": -0.88, "asymmetry": 0.79}, "F2": {"Vzz_1e21_V_per_m2": 3.96, "asymmetry": 0.61}, "F3": {"Vzz_1e21_V_per_m2": 3.16, "asymmetry": 0.4}}}, "structure": {"cell": {"a": 4.049, "b": 6.616, "c": 8.106}, "sites": [["Tl", "2q", 0, 0, 0.2374], ["Sr", "1f", 0.5, 0.5, 0], ["U", "1h", 0.5, 0.5, 0.5], ["F", "2m", 0, 0.2811, 0], ["F", "2n", 0, 0.3139, 0.5], ["F", "4v", 0.5, 0.3004, 0.2782]], "relaxed_in": "r²SCAN+U (U = 1 eV on uranium)", "starting_structure": "a calculated one from the Alexandria database"}, "ground_state": {"method": "r²SCAN+U", "program": "dft", "energy_above_hull_meV_per_atom": 32, "magnetic_order": "antiferromagnetic", "kind_of_order_is_decided_in_this_method": false}, "notes_on_the_results": {"notes": ["In 10²¹ V/m², Vzz comes out as −21.0 (asymmetry 0.28) at U. That isn't given as a value, since the f shell may be partly filled, and this calculation can't be relied on for which of its orbitals are filled.", "Where the asymmetry is near 1, Vzz's sign and axis say little.", "The remaining notes are on the crystal's structure and ground state.", "The magnetic order is undecided, since the lowest states are too close to rank with confidence.", "The gap depends on the order: in r²SCAN+U and on the same k-points, another state, with a net moment of 2.0 μB per formula unit, has a gap that is 0.19 eV narrower.", "The electrons with a U may settle in several states, and this is the lowest that a search found in this cell."]}, "run_times": {"this_property": ["r²SCAN+U single point with electric field gradients (24 atoms, 96 k-points, spin-polarised): 29 s on 16 vCPUs (Intel Xeon)."]}}